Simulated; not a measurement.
{"property": "binding energies and charge levels of a defect pair", "host": "β-Si₃N₄", "formula": "Si3N4", "space_group": "P6_3/m", "defect": "B on a site of Si next to Mg on a site of Si", "symbol": "B_Si–Mg_Si", "method": "The defects' values and the gaps are calculated by DFT, and not measured. The main ones are the hybrid HSE06's, with PBE0's and r²SCAN's beside them where those were obtained. The program is the DFT code (and for some runs version 0.2.0), a plane-wave PAW code, at 420 eV, with one mean-value k-point in each supercell. In every functional the cell is held at r²SCAN's lattice, and the host's sites and the distances between them are r²SCAN's. At each charge r²SCAN relaxed many starts in the small cell (sites, bonds made or broken, spins and random moves), and the best of those in the main cell. HSE06 then relaxed the best few at the charges that might be stable, with further starts where a carrier might settle on one atom. PBE0, whose gap is wider, relaxed HSE06's lowest states again. Charged cells have Kumagai and Oba's correction (Phys. Rev. B 89, 195205), by our own code, with the static permittivity. Band edges are the perfect crystal's in the same functional, a hybrid's from a coarse mesh plus r²SCAN's change to a fine one, and they aren't shifted to the measured gap. As a check of the size, r²SCAN's lowest structures were relaxed again in the large cell. There is no spin–orbit coupling, dispersion term or vibrational energy. Each run's spin is collinear and fixed. Open shells with no net spin were tried only on dangling bonds in a covalent crystal, or where some moments had turned over by themselves. Holes on separate anions were mostly tried only with parallel spins, so their net spin is undecided.", "known_error": "Against 60 measured levels of pairs, most of them in Si and none a deep one in an oxide, this method's HSE06 missed by 0.09 eV on average and by at most 0.42, so close levels or spins may be in the wrong order, and 14 of the 60 came out metastable or at or beyond a band's edge. Against 18 measured binding energies HSE06 missed by 0.21 eV on average and by at most 0.74, nearly always binding too strongly. Other functionals' values weren't checked against measurements. Levels in wide-gap oxides and nitrides are probably less sure, since they move with the share of exact exchange. The large cell moved about 95% of r²SCAN's levels and bindings by 0.09 eV or less, though it tends to move a layered host's further. Searching 61 defects again, with three times the random moves, found a lower state in HSE06 for 5 of them, by 0.2 to 0.5 eV, and at 7 of 183 stable charges.", "definitions": "The two parts are nearest neighbours of their kinds of site, and an interstitial lies beside its partner or on an atom beside it. A binding energy is the separate parts' energy less the pair's, so it's positive where they attract. At a fixed charge the parts share it in the cheapest way that their counted states allow, which may leave a hole (h⁺) or an electron (e⁻) to the crystal. At a given Fermi level each has its own stable charge, and electrons come and go at that level. A neutral defect is the lowest of its neutral state and its charged ones with their carriers given to the crystal, at the band's edge or self-trapped. Each charge has the lowest sites, shape and spin that were found for it, so a level may join states on unlike sites. Levels are thermodynamic. Stable charges, structures and unlabelled values are HSE06's. A level at or just beyond an edge is of a localised state, and may lie inside the real gap, above all where HSE06's is too narrow. Another functional's values are for the same charges, from its own valence band, and may lie outside its own gap. They're left out where no such state was obtained in it, or its lowest isn't counted. A state isn't counted if a carrier has over 30% of its weight spread on the far half of the atoms, so shallow, hydrogen-like levels are missing, and such a donor or acceptor shows as charged across the gap. Nor is one in which the host breaks down at an extreme charge, by joining its anions with more holes than the parts bring or by further atoms leaving their sites, though most that have a milder charge's shape do count, as do most pairs with v_O at +2. Such states weren't searched in full. A state's energy is its cell's less the perfect cell's, with its electrons exchanged at the valence band's top and no reservoir for its atoms. Its nearest atoms are in Å from its middle. An atom's moment is the spin in its share of the cell, which can be a neighbour's dangling bond's. A small v is a vacancy.", "notes_with_values_in_HSE06_unless_they_name_another_method": ["Some of these results are doubtful; see the notes after them."], "band_gap_eV": {"HSE06": 5.78, "PBE0": 6.54, "r2SCAN": 4.99}, "binding_energies": {"at_fixed_charge": [{"reaction": "B_Si(0) + Mg_Si(0) + h⁺ → B_Si–Mg_Si(+1)", "binding_eV": {"HSE06": 1.13}}, {"reaction": "B_Si(0) + Mg_Si(0) → B_Si–Mg_Si(0)", "binding_eV": {"HSE06": 0.95, "PBE0": 0.97, "r2SCAN": 0.42, "r2SCAN_in_the_large_cell": 0.37}}, {"reaction": "B_Si(-1) + Mg_Si(-1) → B_Si–Mg_Si(-2)", "binding_eV": {"HSE06": 0.15, "PBE0": 0.16, "r2SCAN": 0.1, "r2SCAN_in_the_large_cell": 0.08}}, {"reaction": "B_Si(-1) + Mg_Si(-2) → B_Si–Mg_Si(-3)", "binding_eV": {"HSE06": -1.09, "PBE0": -1.09, "r2SCAN": -1.07, "r2SCAN_in_the_large_cell": -1.08}}], "by_fermi_level_in_HSE06": [{"fermi_level": "the valence band's top", "reaction": "B_Si(0) + Mg_Si(0) → B_Si–Mg_Si(+1) + e⁻", "binding_eV": {"HSE06": 1.13}}, {"fermi_level": "mid-gap", "reaction": "B_Si(-1) + Mg_Si(-2) → B_Si–Mg_Si(-3)", "binding_eV": {"HSE06": -1.09}}, {"fermi_level": "the conduction band's bottom", "reaction": "B_Si(-1) + Mg_Si(-2) → B_Si–Mg_Si(-3)", "binding_eV": {"HSE06": -1.09}}], "between_neutral_defects_in_HSE06": {"binding_eV": {"HSE06": 0.95}, "with_their_carriers_in_the_crystal": []}, "further_apart_in_r2SCAN": {"charge": -3, "about": "Some pairings beyond nearest neighbours, on the nearest pair's kinds of site, each relaxed once at its spin, with no search. A negative energy means that it's bound more strongly.", "pairings": [{"sites_apart_Å": 3.89, "energy_above_the_nearest_pair_eV": {"r2SCAN": -0.12}}]}}, "stable_charges_in_HSE06": [1, 0, -2, -3], "charge_transition_levels": [{"transition": "(+1/0)", "above_valence_band_eV": {"HSE06": 0.19, "PBE0": 0.56, "r2SCAN": -0.29, "r2SCAN_in_the_large_cell": -0.19}, "below_conduction_band_in_HSE06_eV": 5.59}, {"transition": "(0/-2)", "above_valence_band_eV": {"HSE06": 1.07, "PBE0": 1.45, "r2SCAN": 0.47, "r2SCAN_in_the_large_cell": 0.43}, "below_conduction_band_in_HSE06_eV": 4.71}, {"transition": "(-2/-3)", "above_valence_band_eV": {"HSE06": 2.65, "PBE0": 3.03, "r2SCAN": 2.07, "r2SCAN_in_the_large_cell": 2.08}, "below_conduction_band_in_HSE06_eV": 3.13}], "levels_of_metastable_charges_between": [{"transition": "(0/-1)", "above_valence_band_eV": {"HSE06": 1.08, "PBE0": 1.46, "r2SCAN": 0.2, "r2SCAN_in_the_large_cell": 0.14}, "below_conduction_band_in_HSE06_eV": 4.7}, {"transition": "(-1/-2)", "above_valence_band_eV": {"HSE06": 1.06, "PBE0": 1.43, "r2SCAN": 0.74, "r2SCAN_in_the_large_cell": 0.73}, "below_conduction_band_in_HSE06_eV": 4.72}], "parts_alone": {"B_Si": {"stable_charges_in_HSE06": [0, -1], "charge_transition_levels": [{"transition": "(0/-1)", "above_valence_band_eV": {"HSE06": 0.81, "PBE0": 1.18, "r2SCAN": 0.34, "r2SCAN_in_the_large_cell": 0.33}, "below_conduction_band_in_HSE06_eV": 4.97}]}, "Mg_Si": {"stable_charges_in_HSE06": [0, -1, -2], "charge_transition_levels": [{"transition": "(0/-1)", "above_valence_band_eV": {"HSE06": 0.54, "PBE0": 0.91, "r2SCAN": 0.28, "r2SCAN_in_the_large_cell": 0.25}, "below_conduction_band_in_HSE06_eV": 5.24}, {"transition": "(-1/-2)", "above_valence_band_eV": {"HSE06": 1.41, "PBE0": 1.79, "r2SCAN": 0.91, "r2SCAN_in_the_large_cell": 0.92}, "below_conduction_band_in_HSE06_eV": 4.37}]}}, "states": [{"method": "HSE06", "charge": 1, "stable_for_fermi_levels_eV": [0.0, 0.19], "net_spin_μB": 2, "structure": "One B lies 0.67 Å from a 4-fold site of Si, with 3 N at 1.47 to 1.50 Å. One Mg lies on a 4-fold site of Si, with 4 N at 1.91 to 2.02 Å. Those two atoms are 3.59 Å apart. Of the host's other atoms, these have drawn together: N–N from 2.91 to 1.43 Å. Its largest moments, in μB, are 0.73 on N and 0.72 on N.", "energy_eV": {"HSE06": -799.868}, "of_which_Kumagai_Oba_correction_eV": 0.137, "nearest_atoms": ["B -1.76 0.37 -0.02", "Mg 1.76 -0.37 0.02", "N -2.56 -0.86 -0.04", "N -1.35 0.99 1.27", "N -1.40 1.01 -1.33", "N 2.74 -0.80 1.60", "N 2.78 -0.76 -1.59", "N 1.55 1.61 -0.02", "N 0.22 -1.22 -0.98"], "next_state_found": {"method": "HSE06", "higher_by_eV": {"HSE06": 0.07}, "net_spin_μB": 2, "structure": "One B lies 0.68 Å from a 4-fold site of Si, with 3 N at 1.47 to 1.49 Å. One Mg lies on a 4-fold site of Si, with 4 N at 1.90 to 2.03 Å. Those two atoms are 3.60 Å apart. Of the host's other atoms, these have drawn together: N–N from 2.91 to 1.43 Å. Its largest moments, in μB, are 0.72 on N and 0.71 on N."}}, {"method": "HSE06", "charge": 0, "stable_for_fermi_levels_eV": [0.19, 1.07], "net_spin_μB": 1, "structure": "One B lies 0.68 Å from a 4-fold site of Si, with 3 N at 1.48 to 1.50 Å. One Mg lies on a 4-fold site of Si, with 4 N at 1.90 to 2.07 Å. Those two atoms are 3.67 Å apart. Of the host's other atoms, these have drawn together: N–N from 2.91 to 1.44 Å. Its largest moments, in μB, are 0.73 on N.", "energy_eV": {"HSE06": -799.681}, "of_which_Kumagai_Oba_correction_eV": 0, "nearest_atoms": ["B -1.80 0.34 -0.01", "Mg 1.80 -0.34 0.01", "N -2.60 -0.90 -0.03", "N -1.41 0.96 1.29", "N -1.46 0.98 -1.32", "N 1.55 1.54 -0.02", "N 2.68 -0.91 1.62", "N 2.74 -0.87 -1.62", "N 0.22 -1.25 -0.96"], "next_state_found": {"method": "HSE06", "higher_by_eV": {"HSE06": 0.29}, "net_spin_μB": 1, "structure": "One N lies between the sites, with 1 N at 1.40 Å, 1 B at 1.53 Å and 1 Si at 1.99 Å. One B lies 0.42 Å from a 4-fold site of Si, with 3 N at 1.45 to 1.53 Å. One Mg lies on a 4-fold site of Si, with 3 N at 1.89 to 1.90 Å. A 3-fold site of N is empty, 1.28 Å from the N, 1.95 Å from the B and 1.97 Å from the Mg. Its largest moments, in μB, are 0.71 on N."}}, {"method": "HSE06", "charge": -1, "stable_for_fermi_levels_eV": null, "net_spin_μB": 2, "structure": "One Mg lies on a 4-fold site of Si, with 4 N at 1.93 to 2.01 Å. One B lies on a 4-fold site of Si, with 4 N at 1.56 to 1.61 Å. Those two atoms are 3.14 Å apart. Its largest moments, in μB, are 0.79 on N and 0.73 on N.", "energy_eV": {"HSE06": -798.603}, "of_which_Kumagai_Oba_correction_eV": 0.271}, {"method": "HSE06", "charge": -2, "stable_for_fermi_levels_eV": [1.07, 2.65], "net_spin_μB": 1, "structure": "One B lies on a 4-fold site of Si, with 4 N at 1.56 to 1.63 Å. One Mg lies on a 4-fold site of Si, with 4 N at 1.93 to 2.00 Å. Those two atoms are 3.00 Å apart. Its largest moments, in μB, are 0.78 on N.", "energy_eV": {"HSE06": -797.543}, "of_which_Kumagai_Oba_correction_eV": 0.948, "nearest_atoms": ["B -0.55 1.39 0.00", "Mg 0.55 -1.39 0.00", "N 0.79 0.59 0.00", "N -0.56 2.24 1.36", "N -0.56 2.24 -1.36", "N -1.81 0.36 0.00", "N -0.26 -1.98 -1.66", "N -0.26 -1.98 1.66", "N 2.36 -2.16 0.00"], "next_state_found": {"method": "HSE06", "higher_by_eV": {"HSE06": 0.07}, "net_spin_μB": 1, "structure": "One Mg lies on a 4-fold site of Si, with 4 N at 1.93 to 2.01 Å. One B lies on a 4-fold site of Si, with 4 N at 1.57 to 1.61 Å. Those two atoms are 3.15 Å apart. Its largest moments, in μB, are 0.79 on N."}}, {"method": "HSE06", "charge": -3, "stable_for_fermi_levels_eV": [2.65, 5.78], "net_spin_μB": 0, "structure": "One B lies on a 4-fold site of Si, with 4 N at 1.47 to 1.70 Å. One Mg lies on a 4-fold site of Si, with 4 N at 1.94 to 2.00 Å. Those two atoms are 2.85 Å apart.", "energy_eV": {"HSE06": -794.893}, "of_which_Kumagai_Oba_correction_eV": 2.078, "nearest_atoms": ["B -0.50 1.34 0.00", "Mg 0.50 -1.34 0.00", "N 0.76 0.58 0.00", "N -0.62 2.22 1.37", "N -0.62 2.22 -1.37", "N -1.85 0.31 0.00", "N -0.29 -2.01 1.66", "N -0.29 -2.01 -1.66", "N 2.30 -2.20 0.00"], "next_state_found": {"method": "HSE06", "higher_by_eV": {"HSE06": 0.11}, "net_spin_μB": 0, "structure": "One B lies on a 4-fold site of Si, with 4 N at 1.49 to 1.69 Å. One Mg lies on a 4-fold site of Si, with 4 N at 1.94 to 1.97 Å. Those two atoms are 3.03 Å apart."}}, {"method": "HSE06", "charge": -4, "stable_for_fermi_levels_eV": null, "net_spin_μB": 1, "structure": "One B lies on a 4-fold site of Si, with 4 N at 1.47 to 1.65 Å. One Mg lies on a 4-fold site of Si, with 4 N at 1.93 to 2.02 Å. Those two atoms are 2.82 Å apart. Its largest moments, in μB, are 0.25 on Si, 0.24 on Si and 0.10 on N.", "energy_eV": {"HSE06": -787.979}, "of_which_Kumagai_Oba_correction_eV": 3.525}], "search": {"charges_tried": [-5, -4, -3, -2, -1, 0, 1, 2, 3], "r2SCAN_relaxations_in_the_small_cell": 575, "r2SCAN_relaxations_in_the_main_cell": 61, "HSE06_relaxations": 44}, "host_crystal": {"lattice": "relaxed in r²SCAN", "primitive_cell_Å": ["0.0000 0.0000 -2.9056", "3.8027 -6.5865 0.0000", "-7.6055 0.0000 0.0000"], "atoms_Å": ["Si -4.0126 -3.9121 -2.1792", "Si 0.2099 -2.6744 -0.7264", "Si 1.3817 -5.4311 -0.7264", "Si -5.1844 -1.1554 -2.1792", "Si -2.2112 -1.5190 -2.1792", "Si -1.5916 -5.0676 -0.7264", "N -3.8027 -2.1955 -2.1792", "N 0.0000 -4.3910 -0.7264", "N -2.4278 -4.6168 -2.1792", "N -1.3750 -1.9697 -0.7264", "N -4.8211 -4.4109 -0.7264", "N 1.0184 -2.1756 -2.1792", "N 1.4094 -6.3806 -2.1792", "N -5.2121 -0.2059 -0.7264"], "static_permittivity_in_r2SCAN_xx_yy_zz": [7.7, 7.7, 7.7], "supercells": {"small": {"atoms": 84, "nearest_image_Å": 9.6}, "main": {"atoms": 168, "nearest_image_Å": 13.2, "matrix": [[0, 2, 1], [0, 1, -1], [-4, -1, 0]], "k_point": [0.105, -0.188, -0.292]}, "large": {"atoms": 336, "nearest_image_Å": 16.3}}}, "notes_on_the_results": {"notes_with_values_in_HSE06_unless_they_name_another_method": ["B_Si–Mg_Si(+1) has more bonds between the host's anions than at -3, so its further holes may be held by the rearranged host as much as by the defect."]}, "run_times": ["search of many r²SCAN relaxations, four at a time, in the small cell, 13 runs (84 atoms): 572 to 1,495 s each on 16 vCPUs (AMD EPYC, Intel Xeon).", "r²SCAN relaxation, in the main cell, 63 runs: 40 to 1,305 s each on 8 vCPUs (AMD EPYC, Intel Xeon).", "HSE06 band edges, in the primitive cell (14 atoms): 13 s on 32 vCPUs (AMD EPYC).", "r²SCAN band edges, in the primitive cell, 2 runs (14 atoms): 4 to 16 s each on 32 vCPUs (AMD EPYC).", "HSE06 relaxation, in the main cell, 45 runs: 5 to 26 s each on one H100.", "r²SCAN relaxation, in the large cell: 35 s on 32 vCPUs (AMD EPYC).", "r²SCAN relaxation, in the large cell, 5 runs: 5 to 9 s each on one H100.", "PBE0 relaxation, in the main cell, 6 runs: 5 to 10 s each on one H100.", "PBE0 band edges, in the primitive cell (14 atoms): 11 s on 32 vCPUs (AMD EPYC)."]}